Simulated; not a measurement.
{"formula": "Bi2WO6", "space_group": "Pca2_1", "property": "point defect", "of": {"defect": "C on O's site", "site": ["O", "4a", 0.2283, 0.2688, 0.8498]}, "method": {"name": "HSE06 supercell at one k-point, with the atoms held where r²SCAN left them after a search in PBEsol, and corrected for its size", "program": "VASP 6.6.1, with our DFT code for the band gap and the permittivities, and pydefect 0.10.1 for the correction", "known_error": "Only two deep acceptors' levels were checked, which were 0.06 and 0.13 eV deeper than measured."}, "notes": ["In such a compound of Bi and W, HSE06's gap may be too wide as well as too narrow, and the levels' depths err with it."], "caution": "Some of these results are doubtful; see the notes after them.", "values": {"host_band_gap_eV": 3.35, "stable_charges": null, "transition_levels": [{"charges": "+4/+3", "above_valence_band_eV": 2.14, "below_conduction_band_eV": 1.21}, {"charges": "+3/0", "above_valence_band_eV": null, "below_conduction_band_eV": null}, {"charges": "0/-2", "above_valence_band_eV": 2.69, "below_conduction_band_eV": 0.67}]}, "structure": {"cell": {"a": 5.48, "b": 16.569, "c": 5.5}, "sites": [["Bi", "4a", 0.0228, 0.0768, 0], ["Bi", "4a", 0.0242, 0.5768, 0.4917], ["W", "4a", -0.0042, 0.7503, 0.0297], ["O", "4a", 0.0701, 0.1422, 0.6092], ["O", "4a", 0.0755, 0.643, 0.0977], ["O", "4a", 0.2149, 0.7694, 0.7952], ["O", "4a", 0.2283, 0.2688, 0.8498], ["O", "4a", 0.2356, 1.0003, 0.2863], ["O", "4a", 0.2352, 0.5005, 0.7766]], "relaxed_in": "r²SCAN", "starting_structure": "a measured one from the Crystallography Open Database"}, "ground_state": {"method": "r²SCAN", "program": "our DFT code", "energy_above_hull_meV_per_atom": 0, "magnetic_order": "none"}, "notes_on_the_results": {"notes": ["Charges from +4 to −2 were calculated, in a supercell of 144 atoms whose images lie 11.0 Å apart. There, at one mean-value k-point, away from Γ, VASP relaxed 23 defect structures with PBEsol, and then, with r²SCAN, the best at each charge that the defect held. A relaxation stops, often at its first step in the second functional, once it is predicted to gain under 4 meV more in the first or 8 meV in the second, and that gain is counted. One that runs out of steps may have up to 50 meV left. The size correction (after Kumagai and Oba) uses a static permittivity of 34 to 49 by axis. Of three sites it is on the one that is lowest at a charge of −2, by 0.18 and 0.46 eV in PBEsol. Its other charges were started only there, and on another site its levels may differ. Of the six sites that O has, only three were calculated.", "VASP then ran HSE06 on seven of the defect's structures and on the perfect cell, with the atoms held. Those are the states that were stable in r²SCAN or might become so, and the hybrid hasn't tested any other charge. The valence-band top is the perfect cell's highest level, moved by r²SCAN's step from its k-point to the true top, and the gap of 3.4 eV is HSE06's by our DFT code. These values leave out spin–orbit coupling, which narrows the ground state's gap by 0.03 eV.", "The study in r²SCAN has these doubts. The closed shell at a charge of +2 came out unstable beside a stable open one, from whose structure it wasn't started. So a lower form or spin of it may have been missed, and its energy and levels aren't settled. That charge may be the lowest in mid-gap, so the energy there isn't settled. The hybrid ran only on its structures, so a level beside a charge of +2 isn't settled here either.", "As the Fermi level rises through the gap, the defect's charge seems to go from +4 to +3, then 0, then −2. (+4/+3) lies 2.14 eV above the valence-band top and 1.21 eV below the conduction-band bottom. (+3/0) isn't settled, and came out 2.39 eV above the valence-band top and 0.97 eV below the conduction-band bottom. It takes more than one electron at once (negative U), and there the charge +2 lies 0.45 eV higher and +1 lies 0.19 eV higher. (0/−2) lies 2.69 eV above the valence-band top and 0.67 eV below the conduction-band bottom. It takes more than one electron at once (negative U), and there the charge −1 lies 0.31 eV higher.", "Counting from the valence-band top, the study from r²SCAN's energies, in the same gap, has (+4/+3) at 2.04 eV; (+3/0) at 2.30 eV; (0/−2) at 2.55 eV. Not all of that study's levels are settled.", "At a charge of −2, it has 2 W at 1.84 to 1.98 Å, where O had 2 W at 1.80 to 2.17 Å. At a charge of 0, it has 1 O at 1.39 Å and 2 W at 1.95 to 2.06 Å, where O had 2 W at 1.80 to 2.17 Å, and lies 0.8 Å off the site. At a charge of +3, with one unpaired electron and 55% of the atoms' spin on three W, it has 2 O at 1.27 to 1.30 Å, where O had 2 W at 1.80 to 2.17 Å (of which 2 W are now 2.05 to 3.07 Å away), and lies 1.5 Å off the site, and one O atom has moved 1.1 Å towards the defect's site. At a charge of +4, it has 2 O at 1.26 to 1.29 Å, where O had 2 W at 1.80 to 2.17 Å (of which 2 W are now 2.07 to 3.07 Å away), and lies 1.5 Å off the site, and one O atom has moved 1.1 Å towards the defect's site.", "At a charge of +3, HSE06 leaves a force of 0.9 eV/Å, net of any in the perfect cell, on an atom, so that state might gain up to some tenths of an eV by relaxing.", "No charge more positive than +4 was calculated, though it may reach one, so a level may be missing. Only the nearest neighbours are listed, so longer bonds may be left out.", "The remaining notes are on the crystal's structure and ground state.", "Without spin–orbit coupling, a wide gap in r²SCAN of an oxide of Bi is typically within about 10% of the measured edge of absorption."]}, "run_times": {"this_property": ["Our DFT code, r²SCAN single point (36 atoms, 18 k-points): 54 s on 4 vCPUs (Intel Xeon Platinum 8488C).", "Our DFT code, HSE06 single point with band energies (36 atoms, 18 k-points, bands at 1 k-point): 3.6 min on 16 vCPUs (AMD EPYC).", "Our DFT code, r²SCAN single point with band energies (36 atoms, 36 k-points, bands at 4 k-points): 41 s on 4 vCPUs (AMD EPYC).", "Our DFT code, r²SCAN DFPT Γ-point phonons, permittivity and Born charges with their ground state (36 atoms, 32 k-points, further k-points of its own for the field's response): 10 s on one H100 GPU.", "pydefect, finite-size charge corrections, 33 runs: 2 to 5 s each on 4 vCPUs, summing to 94 s.", "Its runs, timed or not, include those on the perfect crystal, and the semilocal search for the defect's structures."]}}